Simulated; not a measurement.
{"formula": "Cd3ZnTe4", "space_group": "P-43m", "property": "point defect", "of": {"defect": "Te on Zn's site"}, "method": {"name": "r²SCAN+rVV10 supercell at one k-point, searched from several starting structures in PBEsol, corrected for its size, and set against HSE06's band edges, with the energies of the states that are stable or nearly so from a larger supercell of 96 atoms", "program": "VASP 6.6.1, with our DFT code for the band edges and the permittivity, and pydefect 0.10.1 for the correction", "known_error": "This sort of defect wasn't checked systematically, but donors' levels deeper than 0.1 eV were 0.4 eV from measured ones on average, and anion vacancies' 0.6 eV; formation energies were 0.5 eV off for Schottky and Frenkel pairs, nearly all in halides, and a like calculation of neutral oxygen vacancies was 0.8 eV off; those tests had no larger supercell."}, "notes": ["Charges from +4 to −4 were calculated, in a supercell of 48 atoms whose images lie 11.1 Å apart. There, at one mean-value k-point, away from Γ, VASP relaxed 35 defect structures with PBEsol, and then, with r²SCAN+rVV10, the best at each charge that the defect held. A relaxation stops, often at its first step in the second functional, once it is predicted to gain under 4 meV more in the first or 8 meV in the second, and that gain is counted. One that runs out of steps may have up to 50 meV left. The size correction (after Kumagai and Oba) uses a static permittivity of 10.5.", "The remaining notes are on the crystal's structure and ground state.", "The gap in r²SCAN+rVV10 is typically 20 to 30% too narrow, by our tests.", "With spin–orbit coupling a gap in r²SCAN+rVV10 is usually too narrow, so it needn't be nearer the real one than the gap without."], "values": {"host_band_gap_eV": 1.71, "stable_charges": [2, 1, 0, -1, -2], "transition_levels": [{"charges": "+2/+1", "above_valence_band_eV": 0.15, "below_conduction_band_eV": 1.56}, {"charges": "+1/0", "above_valence_band_eV": 0.43, "below_conduction_band_eV": 1.28}, {"charges": "0/-1", "above_valence_band_eV": 1.29, "below_conduction_band_eV": 0.42}, {"charges": "-1/-2", "above_valence_band_eV": 1.47, "below_conduction_band_eV": 0.24}], "formation_energy_with_fermi_level_at_valence_band_top_eV": {"+3": 1.69, "+2": 0.91, "+1": 1.06, "0": 1.49, "-1": 2.78, "-2": 4.26, "-3": 6.67}, "formation_energy_with_fermi_level_in_mid_gap_eV": 1.49, "growth_for_these_energies": {"favours_the_defect": "most", "chemical_potentials_from_elements_at_0_K_eV": {"Te": 0.0, "Zn": -1.07}, "in_equilibrium_with": ["the phases into which the crystal would decompose, in its place", "elemental Te", "solid ZnTe from the Materials Project"]}, "opposite_growth": {"chemical_potentials_from_elements_at_0_K_eV": {"Te": -1.03, "Zn": -0.04}, "in_equilibrium_with": ["the phases into which the crystal would decompose, in its place", "elemental Cd", "solid CdTe from the Materials Project", "solid ZnTe from the Materials Project"], "adds_to_formation_energy_eV": 2.07}, "unpaired_electrons": {"+2": 0, "+1": 1, "0": 0, "-1": 1, "-2": 0}, "capture_of_a_carrier": {"charge_before": 1, "captures": "electron", "zero_phonon_line_eV": 1.28, "relaxation_energy_eV": 0.41, "mean_phonon_energy_meV": 14, "huang_rhys_factor": null, "classical_barrier_to_nonradiative_capture_eV": 0.47, "emission_peak_if_radiative_eV": 0.87, "emission_width_at_300_K_eV": 0.35}}, "structure": {"cell": {"a": 6.406}, "sites": [["Cd", "3c", 0, 0.5, 0.5], ["Zn", "1a", 0, 0, 0], ["Te", "4e", 0.2393, 0.2393, 0.2393]], "relaxed_in": "r²SCAN+rVV10", "starting_structure": "an ordered model of a disordered alloy, made by putting other elements into a structure from the Materials Project or the Crystallography Open Database and relaxing it with the learned potential PET-OMat"}, "ground_state": {"method": "r²SCAN+rVV10", "program": "our DFT code", "energy_above_hull_meV_per_atom": 8, "magnetic_order": "none"}, "notes_on_the_results": {"notes": ["Aligned by the mean electrostatic potential, HSE06's valence-band top lies 0.23 eV below r²SCAN+rVV10's, and its conduction-band bottom 0.20 eV above r²SCAN+rVV10's, whose gap is 1.28 eV with the supercell's settings. These values leave out spin–orbit coupling, which narrows the ground state's gap by 0.26 eV. Unless it is said below, a deep level stays put while those edges move, so its depth changes by that edge's shift.", "With r²SCAN+rVV10, VASP also relaxed the states that are stable or nearly so in a larger supercell, of 96 atoms whose images lie 15.7 Å apart, and corrected them likewise. That changed their energies by −0.03 eV at +2, +0.01 eV at +1, −0.02 eV at 0, −0.02 eV at −1 and +0.09 eV at −2. The results include those changes, while the structures, the relaxation that follows a capture and any other state's energy are the first cell's. Counting from the valence-band top, the first cell alone gave (+2/+1) at 0.11 eV; (+1/0) at 0.47 eV; (0/−1) at 1.29 eV; (−1/−2) at 1.37 eV. A still larger cell might move (−1/−2) by up to as much again, either way.", "At a charge of +2, it has 4 Te at 2.93 to 2.97 Å, where Zn had 4 Te at 2.66 Å. At a charge of +1, with one unpaired electron and 83% of the atoms' spin on two Te, it has 4 Te at 2.95 to 3.39 Å, where Zn had 4 Te at 2.66 Å, and lies 0.7 Å off the site. At a charge of 0, it has 3 Te at 2.92 to 2.98 Å, where Zn had 4 Te at 2.66 Å (of which 1 Te is now 3.75 Å away), and lies 1.1 Å off the site. At a charge of −1, with one unpaired electron and 54% of the atoms' spin on one Te, it has 3 Te at 2.85 to 3.27 Å and 1 Cd at 3.01 Å, where Zn had 4 Te at 2.66 Å (of which 1 Te is now 3.74 Å away), and lies 1.4 Å off the site, and one Te atom has moved 1.3 Å away from the defect's site. At a charge of −2, it has 2 Te at 2.90 to 3.13 Å and 2 Cd at 2.93 to 3.02 Å, where Zn had 4 Te at 2.66 Å (of which 2 Te are now 3.77 Å away), and lies 1.7 Å off the site, and one Te atom has moved 1.7 Å away from the defect's site.", "These energies put the crystal 8 meV per atom above its competing phases of other formulas, which is within the functional's error, so it is taken as level with them, which narrows the chemical potentials' range or fixes them.", "At a charge of +1 the defect can capture an electron from the conduction-band bottom, which frees 1.28 eV. The atoms then move, and give 0.41 eV to phonons, so the emission peaks at 0.87 eV. Of that relaxation, 0.06 eV is the correction for the cell's size, mostly for the ions' polarisation beyond it. The motion and its forces are only those within the cell. By the forces that set off that motion, the phonons' mean energy is 14 meV, and so the Huang–Rhys factor is 29. That makes the band 0.18 eV wide at half its height in the cold, and 0.35 eV at 300 K. The two states' parabolas cross 0.47 eV up, which is the classical barrier to capture without light. Any error in HSE06's gap passes into these energies. Stiff modes rule the phonons' mean energy, and far softer ones may rule the atoms' motion, so that Huang–Rhys factor can't be trusted. In our tests in GaN, this method's emission peaks were 0.15 to 0.9 eV too low.", "At a charge of −4 at least one starting structure didn't settle, or rearranged the whole cell, and is left out. That near the valence-band top, and at so high a charge, (+2/+1) may not lie in the gap at all, given the error of the correction for the cell's size. That near the conduction-band bottom, and at so high a charge, (−1/−2) may not lie in the gap at all, given the error of the correction for the cell's size.", "Where this defect's charge is −3 or −4, an atom has left its site, or a carrier lies some way off, so the defect has no clear centre. The size correction's point charge is then put at whichever of several places, among the defect's parts, makes the correction largest. One point charge describes so extended a defect only roughly, so those energies and their levels are less sure.", "At a charge of +3, where it isn't stable, the last carriers may be the band's own, which only so small a cell holds near the defect. The size correction reaches 1.7 eV in the first supercell, so the energy at a charge of +3 is less sure. The level (+2/+1) lies inside r²SCAN's own valence band, and would leave the gap if it moved with that edge to HSE06's. The charge −1 is stable by only 0.09 eV, which is within this method's error, so it may not be stable at all. Only the nearest neighbours are listed, so longer bonds may be left out.", "At one or more charges, the potentials at the distant atoms, on which the correction for the supercell's size is aligned, disagree among themselves. So that correction is unusually uncertain there, and the values that it's likeliest to spoil aren't given."]}, "run_times": {"this_property": ["Our DFT code, r²SCAN single point, 2 runs (8 atoms): 6 s (32 k-points) and 8 s (128 k-points) on 4 vCPUs (AMD EPYC).", "Our DFT code, r²SCAN single point with band energies, 3 runs (8 atoms): from 8 s (32 k-points, bands at 19 k-points) to 10 s (5×5×5 k-mesh, bands at 4 k-points) on 4 vCPUs (AMD EPYC), summing to 26 s.", "Our DFT code, HSE06 single point with band energies (8 atoms, 54 k-points, bands at 1 k-point): 37 s on 16 vCPUs (AMD EPYC).", "Our DFT code, r²SCAN DFPT Γ-point phonons, permittivity and Born charges with their ground state (8 atoms, 5×5×5 k-mesh, 7×7×7 k-mesh for the density and further k-points of its own for the field's response): 77 s on 16 vCPUs (AMD EPYC).", "pydefect, finite-size charge corrections, 42 runs: 2 to 4 s each on 4 vCPUs, summing to 90 s.", "Its runs, timed or not, include those on the perfect crystal, and any on an element, but not those behind its hull of competing phases."]}}